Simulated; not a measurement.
{"formula": "LiMn3S6", "space_group": "C2/m", "property": "orbital make-up of the electronic states", "method": {"name": "r²SCAN, with Löwdin's projections of the states", "program": "our DFT code", "known_error": "In our tests on 61 crystals, our DFT code and VASP agreed within 0.05 eV on a centre and 1 point on a share nine times in ten, but another choice of orbitals often changes a share by 10 to 60% of itself, and typically moves a centre by 0.1 eV, or by 0.3 for an early metal's d and 0.7 for a metal's p."}, "notes": ["Our DFT code projects the states on free atoms' orbitals, made orthogonal by Löwdin's method, and our own script averages over energy, so counts and shares are approximate.", "A shell's centre is the mean energy of the middle 80% of its filled states, over all its element's atoms, and its marks are the means around their 10% and 90% points. Its count includes its share of the bonds, so a formally empty shell has one too.", "Energies are from the Fermi level, and states are counted down to −12 eV, or −17 for S 3p. A shell may have gaps between its marks, so its centre is a mean and needn't be a level. Weight in a distant band can pull a mark far out, and the centre too.", "Densities of states are of both spins, and are converged to about 5%, except beside narrow peaks and in dips. Those at the Fermi level are averaged over about 0.1 eV, so beside a steep edge they take in its tail.", "The rest of the states lies in shells that aren't named, such as most elements' outer s, or in no orbital, as between the atoms. Most metals' empty p shells aren't projected on, so their neighbours' counts and shares take in part of that weight.", "The remaining notes are on the crystal's structure and ground state.", "r²SCAN can give a metal moments that are too large, or that the real one lacks, and can choose the wrong order."], "caution": "The crystal's structure or ground state is in some doubt; see the notes after the results.", "structure": {"cell": {"a": 6.006, "b": 10.175, "c": 6.508, "beta": 108.87}, "sites": [["Li", "2a", 0, 0, 0], ["Mn", "2d", 0, 0.5, 0.5], ["Mn", "4h", 0, 0.1648, 0.5], ["S", "4i", 0.2192, 0, 0.7249], ["S", "8j", 0.2433, 0.3326, 0.709]], "relaxed_in": "r²SCAN", "starting_structure": "a calculated one, made by putting other elements into a structure from the Materials Project or the Crystallography Open Database and relaxing it with the learned potential PET-OMat"}, "values": {"filled_shells": {"Mn 3d": {"electrons_per_atom": 5.2, "centre_eV": -3.93, "lower_mark_eV": -5.5, "upper_mark_eV": -2.3}, "S 3p": {"electrons_per_atom": 4.7, "centre_eV": -3.5, "lower_mark_eV": -5.6, "upper_mark_eV": -1.4}}, "states_at_the_fermi_level_per_eV_per_atom": 0.037, "mean_states_per_eV_per_atom_in_ranges_from_the_fermi_level": {"−1.5 to 0 eV": 0.24, "−0.3 to 0 eV": 0.14, "0 to 0.3 eV": 0.18, "0 to 1.5 eV": 0.7}, "shares_at_the_fermi_level_percent": {"S 3p": 60, "Mn 3d": 35, "the rest": 6}, "states_at_the_fermi_level_per_eV_per_atom_of_its_element": {"Mn 3d": 0.042, "S 3p": 0.036}}, "ground_state": {"method": "r²SCAN", "program": "our DFT code", "energy_above_hull_meV_per_atom": 16, "magnetic_order": "ferromagnetic"}, "notes_on_the_results": {"notes": ["Within 1.5 eV of the Fermi level the density of states, per eV and atom and averaged over about 0.1 eV, is highest (1.09) at +0.80 eV. Within 1.5 eV of the Fermi level it is lowest (0.037) at the Fermi level.", "The remaining notes are on the crystal's structure and ground state.", "The ground state's bands, in r²SCAN, touch or overlap only slightly, and that functional can close a real gap."]}, "run_times": {"this_property": ["Our DFT code, r²SCAN single point with density of states (10 atoms, 180 k-points, 1,859-point k-mesh for the density of states, spin-polarised): 91 s on 16 vCPUs (Intel Xeon)."]}}